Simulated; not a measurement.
{"formula": "CsTlAg2Br4", "space_group": "I222", "property": "refractive index and optical absorption", "method": {"name": "r²SCAN+rVV10 by independent particles, moved to HSE06's gap, without excitons, local fields, phonons or spin–orbit coupling", "program": "dft", "known_error": "In our tests on 54 crystals with direct gaps over 1.2 eV, it missed the refractive index measured below the gap by 3% on average, while Abbe numbers were about a quarter too high, and absorption near the edge was often only half the measured."}, "notes": ["If p, d or f levels of Tl form a band edge, spin–orbit coupling mixes them, which can brighten a weak or forbidden transition, though not one that parity forbids.", "The onsets share the error of HSE06's gap. In our tests on 80 compounds of Cu or Ag, HSE06 missed the measured gap by 0.35 eV on average, and was usually too narrow.", "In our tests on five halides of Tl or Pb, HSE06's gap with the coupling was 0.4 to 1.0 eV narrower than the measured one.", "Coordinates of k are in the reciprocal axes of the conventional cell.", "The remaining notes are on the crystal's structure and ground state.", "r²SCAN+rVV10 puts Cu's and Ag's filled d levels too high, so such a compound's gap is typically 1 to 2 eV too narrow, and can close."], "caution": "Some of these results are doubtful; see the notes after them.", "structure": {"cell": {"a": 7.915, "b": 8.186, "c": 8.263}, "sites": [["Cs", "2a", 0, 0, 0], ["Tl", "2c", 0, 0, 0.5], ["Ag", "4j", 0, 0.5, 0.1818], ["Br", "8k", 0.2282, 0.291, 0.7805]], "relaxed_in": "r²SCAN+rVV10", "starting_structure": "a calculated one from the Alexandria database"}, "values": {"refractive_index_at_long_wavelengths": 1.98, "electronic_permittivity": 3.94, "refractive_index_at_589_nm": 2.06, "refractive_index_at_589_nm_by_polarisation": {"along a": 2.1, "along b": 2.08, "along c": 2.0}, "birefringence_at_long_wavelengths": 0.093, "birefringence_at_589_nm": 0.099, "abbe_number": 18, "onset_of_direct_absorption_at_1_per_μm_eV": 3.8, "onset_above_band_gap_eV": 0.72, "onset_of_direct_absorption_at_10_per_μm_eV": 4.16, "direct_absorption_at_589_nm_per_μm": 0, "efficiency_of_an_ideal_solar_cell_0.5_μm_thick_by_direct_absorption_percent": 0.2}, "ground_state": {"method": "r²SCAN+rVV10", "program": "dft", "energy_above_hull_meV_per_atom": 66, "magnetic_order": "none"}, "notes_on_the_results": {"notes": ["Every transition is moved up by 0.80 eV, which makes the least direct gap 3.79 eV, as in HSE06. The band gap in HSE06 is 3.08 eV, and without phonons nothing is absorbed between the two.", "The transition across r²SCAN+rVV10's least direct gap, at a point near k = (0, 0, 0.33), is weak: its Kane energy 2|p|²/m is 0.41 eV, as a mean over polarisations (0.00 along a, 0.00 along b and 1.2 along c). The first transition at that point whose mean Kane energy is 1 eV or more lies 1.24 eV higher.", "The polarisations' onsets lie close together: their spread, from where one reaches 1 per μm to where all do, is 0.06 eV.", "Up to 11 eV, the mean ε₂, smoothed by 0.1 eV, has peaks of 4.6 at 6.3 eV and 3.9 at 9.4 eV.", "Sunlight (AM1.5G) offers 1.5 mA/cm² above the band gap of 3.08 eV, of which a film 500 nm thick on a mirror, with no reflection at its front, absorbs 0.1 by direct transitions. With only the radiative loss of a perfect absorber with that gap, a film's efficiency would be 0.2%. With so indirect a gap a real film also absorbs with a phonon's help, as silicon does, and could be far more efficient.", "Spin–orbit coupling, which is left out, narrows the least direct gap by 0.37 eV, and may move the onsets by as much. A solar cell's efficiency could be far from this one."]}, "run_times": {"this_property": ["HSE06 single point with band energies (8 atoms, 32 k-points, bands at 1 k-point): 36 s on 16 vCPUs (Intel Xeon).", "r²SCAN+rVV10 single point with independent-particle optics (8 atoms, 4×4×4 k-mesh, 91 bands, k·p interpolation between the k-points): 74 s on 4 vCPUs (Intel Xeon).", "r²SCAN+rVV10 single point with independent-particle optics (8 atoms, 4×4×4 k-mesh, 1 k-point for the optics, 20 empty bands): 41 s on 4 vCPUs (Intel Xeon).", "Together these used 17 vCPU-minutes."]}}